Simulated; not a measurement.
{"formula": "Rb3Ag2UCl9", "space_group": "C2/m", "property": "band gap", "method": {"name": "HSE06, without phonons or spin–orbit coupling", "program": "dft", "known_error": "We have no test on such magnets, and in our tests on four magnetic dioxides of actinides HSE06 missed the measured gap by 0.3 eV on average."}, "notes": ["The least direct gap is taken within one spin.", "Spin–orbit coupling, which is left out, splits a partly filled f shell, and may change this gap markedly.", "Coordinates of k are in the reciprocal axes of the conventional cell.", "The remaining notes are on the crystal's structure and ground state.", "The ground state's moments on uranium are the spins alone, without the orbital moments that spin–orbit coupling brings. The real moments on uranium, and their order, may be quite different, or they may vanish.", "An order of f orbitals can distort a crystal far more here than it really does.", "r²SCAN+U can choose the wrong magnetic order, or give one to a crystal that really has none."], "caution": "The crystal's structure or ground state is in some doubt; see the notes after the results.", "structure": {"cell": {"a": 12.64, "b": 7.67, "c": 9.442, "beta": 91.6}, "sites": [["Rb", "2a", 0, 0, 0], ["Rb", "4i", 0.3303, 0, 0.263], ["Ag", "4i", 0.3276, 0, 0.8428], ["U", "2c", 0, 0, 0.5], ["Cl", "2b", 0, 0.5, 0], ["Cl", "4e", 0.25, 0.25, 0], ["Cl", "4i", 0.1973, 0, 0.6056], ["Cl", "8j", 0.0549, 0.2378, 0.3162]], "relaxed_in": "r²SCAN+U (U = 1 eV on uranium)", "starting_structure": "a calculated one from the Alexandria database"}, "values": {"band_gap_eV": 2.09, "gap_type": "indirect", "valence_top_at": "Γ", "conduction_bottom_at": "zone-boundary point k = (0, 0, 0.5)", "least_direct_gap_eV": 2.19, "least_direct_gap_at": "Γ", "band_gap_with_spin_orbit_eV": null, "sizes_of_the_largest_moments_within_atomic_spheres_μB": {"U": 1.88}}, "ground_state": {"method": "r²SCAN+U", "program": "dft", "energy_above_hull_meV_per_atom": 29, "band_gap_eV": 0.85, "band_gap_with_spin_orbit_eV": 0.86, "magnetic_order": "ferromagnetic", "kind_of_order_is_decided_in_this_method": false}, "notes_on_the_results": {"notes": ["Both edges belong to the majority spin.", "HSE06 with spin–orbit coupling isn't set up here for magnets. The change that the coupling makes in r²SCAN+U would leave a gap of 2.11 eV, but what it does to this partly filled shell there needn't hold in HSE06.", "The remaining notes are on the crystal's structure and ground state.", "The crystal's relaxation moved far from the starting structure.", "The crystal's relaxation began in space group P-3m1 with 15 atoms in the primitive cell, and didn't keep that symmetry.", "The magnetic order is undecided, since the lowest states are too close to rank with confidence.", "The gap depends on the order: in r²SCAN+U and on the same k-points, another state, with opposed spins and no net moment, has a gap that is 0.06 eV wider."]}, "run_times": {"this_property": ["HSE06 single point with band energies, 2 runs (15 atoms, 18 k-points, bands at 5 k-points, spin-polarised): 5.3 to 21 min each on 16 vCPUs (Intel Xeon).", "PBEsol+U single point, 2 runs (15 atoms, 9 k-points, spin-polarised): 18 to 29 s each on 4 vCPUs (Intel Xeon).", "PBEsol+U search for the lowest filling of the orbitals (15 atoms, 9 k-points, spin-polarised, light settings): 3.9 min on 4 vCPUs (Intel Xeon).", "Together these used 7.3 vCPU-hours."]}}